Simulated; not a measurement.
{"formula": "LaCuMg2S4", "space_group": "Cmcm", "property": "elastic stiffness", "method": {"name": "r²SCAN, from the stresses under strains of about 1% with the atoms relaxed, at 0 K", "program": "dft", "known_error": "In our tests of r²SCAN on semiconductors and insulators without moments, the bulk modulus was typically 6% from the measured one (167 crystals), and the shear modulus 4%, mostly too high (57)."}, "notes": ["The constants are the independent ones, in Voigt's notation, with x along a and y in the plane of a and b.", "The first three moduli are a polycrystal's, as Hill's means of Reuss's and Voigt's bounds, and they give the sound speeds and the Debye temperature. The hydrostatic bulk modulus is a single crystal's, in the limit of zero pressure. The minimum conductivity is Cahill's estimate of what vibrations alone would carry in the same solid fully disordered, at high temperature, and isn't the crystal's.", "An elastically stable crystal can still have unstable vibrations.", "The remaining notes are on the crystal's structure and ground state.", "r²SCAN puts Cu's and Ag's filled d levels too high, so such a compound's gap is typically 0.6 to 1.1 eV too narrow, and can close."], "structure": {"cell": {"a": 3.838, "b": 12.507, "c": 12.87}, "sites": [["La", "4c", 0, 0.1185, 0.25], ["Cu", "4c", 0, 0.8494, 0.25], ["Mg", "8f", 0, 0.3734, 0.0553], ["S", "4a", 0, 0, 0], ["S", "4c", 0, 0.4465, 0.25], ["S", "8f", 0, 0.271, 0.6143]], "relaxed_in": "r²SCAN", "starting_structure": "a calculated one from the Alexandria database"}, "values": {"bulk_modulus_GPa": 79.9, "shear_modulus_GPa": 37.0, "young_modulus_GPa": 96.2, "poisson_ratio": 0.3, "elastically_stable": true, "elastic_constants_GPa": {"C11": 163, "C12": 47.1, "C13": 51.0, "C22": 136, "C23": 56.8, "C33": 115, "C44": 25.4, "C55": 41.0, "C66": 38.0}, "density_g_per_cm3": 4.08, "hydrostatic_bulk_modulus_GPa": 79.4, "bulk_modulus_bounds_GPa": [79.4, 80.4], "shear_modulus_bounds_GPa": [35.9, 38.1], "universal_anisotropy_index": 0.32, "bulk_over_shear_modulus": 2.16, "young_moduli_along_x_y_z_GPa": [136, 104, 84.5], "linear_compressibilities_along_x_y_z_per_TPa": [3.34, 4.03, 5.23], "longitudinal_sound_speed_km_per_s": 5.63, "transverse_sound_speed_km_per_s": 3.01, "mean_sound_speed_km_per_s": 3.36, "debye_temperature_K": 373, "minimum_lattice_thermal_conductivity_W_per_m_K": 0.9}, "ground_state": {"method": "r²SCAN", "program": "dft", "energy_above_hull_meV_per_atom": 48, "magnetic_order": "none"}, "run_times": {"this_property": ["r²SCAN relaxation in a fixed cell for the elastic constants, 7 runs (16 atoms, 80 k-points): from 11 s (3 steps) to 15 s (4 steps) on 16 vCPUs (AMD EPYC), summing to 94 s."]}}